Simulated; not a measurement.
{"formula": "NiPd4In", "space_group": "C2/m", "property": "relaxed structure and formation energy", "method": {"name": "r²SCAN", "program": "dft", "known_error": "On magnetic metals in our tests, it missed measured formation enthalpies by 0.08 eV per atom and volumes by 2% on average. Its competing phases and elements may have used any of our builds. Put on one zero, their energies agreed within 0.13 meV per atom in nine of ten, but about one magnetic run in fifty ended in another state."}, "notes": ["A learned potential took the relaxation's first steps, and DFT finished it. No distortion of lower symmetry was looked for, except any that an order of spins or orbitals brings, so the crystal may be unstable against one.", "The hull is built from a list of measured and predicted phases of these elements, in the same method. Most of those were relaxed by a learned potential and then loosely by DFT, which in a few left the potential's cell as it was.", "In our tests the cohesive energies of 22 transition metals missed by 0.4 eV per atom on average, and a compound carries its elements' errors in proportion.", "The states at the Fermi level are averaged over about 0.1 eV.", "A label such as Pd1 counts that element's sites, in the structure's order.", "Our list of phases has no other structure of this formula, so none was compared.", "r²SCAN can give a metal moments that are too large, or that the real one lacks, and can choose the wrong order."], "values": {"formation_energy_eV_per_atom": -0.256, "energy_above_hull_meV_per_atom": 89, "cohesive_energy_eV_per_atom": 4.16, "band_gap_eV": 0.0, "states_at_fermi_level_per_eV_per_atom": 0.53, "unenhanced_sommerfeld_coefficient_mJ_per_K2_per_mol_of_atoms": 1.24, "density_g_per_cm3": 11.02, "volume_Å3_per_atom": 15.05, "magnetic_order": "ferromagnetic", "kind_of_order_is_decided_in_this_method": true, "net_moment_μB_per_formula_unit": 1.1, "dimensions_of_bonding": 3, "is_polar": false, "nearest_neighbours_Å": {"Ni–Pd": 2.73, "Pd–In": 2.73, "Pd–Pd": 2.73}, "neighbours": {"Ni": "10 Pd (4 at 2.73, 4 at 2.75 and 2 at 2.82 Å) and 2 In at 2.81 Å [cuboctahedron]", "Pd1": "2 In at 2.75 Å, 3 Ni (2 at 2.75 and 1 at 2.82 Å) and 7 Pd at 2.76 to 2.81 Å [cuboctahedron]", "Pd2": "7 Pd at 2.73 to 2.81 Å, 2 Ni at 2.73 Å and 3 In (2 at 2.73 and 1 at 2.85 Å) [cuboctahedron]", "In": "10 Pd (4 at 2.73, 4 at 2.75 and 2 at 2.85 Å) and 2 Ni at 2.81 Å [cuboctahedron]"}, "lowest_mixture_of_other_formulas": [{"formula": "Pd4In", "space_group": "I4/m", "share_of_atoms": 0.833, "formation_energy_eV_per_atom": -0.414, "structure_is_from": "our own calculations"}, {"formula": "Ni", "share_of_atoms": 0.167}], "energy_above_that_mixture_meV_per_atom": 89}, "structure": {"cell": {"a": 4.735, "b": 8.433, "c": 4.73, "beta": 107.08}, "sites": [["Ni", "2a", 0, 0, 0], ["Pd", "4g", 0, 0.334, 0], ["Pd", "4h", 0, 0.1618, 0.5], ["In", "2d", 0, 0.5, 0.5]], "relaxed_in": "r²SCAN", "before_relaxation": {"source": "a calculated one from the Alexandria database", "space_group": "C2/m", "cell": {"a": 4.819, "b": 8.44, "c": 4.794, "beta": 107.61}, "sites": [["Ni", "2a", 0, 0, 0], ["Pd", "4g", 0, 0.3324, 0], ["Pd", "4h", 0, 0.1621, 0.5], ["In", "2d", 0, 0.5, 0.5]]}}, "notes_on_the_results": {"notes": ["The formation energy is relative to ferromagnetic fcc Ni, fcc Pd (ferromagnetic in r²SCAN, unlike the real metal; the moments lower that metal by about 10 meV per Pd atom) and tetragonal In."]}, "run_times": {"relaxation_and_ground_state": ["The learned potential PET-OMat, first guess at the structure, which DFT may not use (6 atoms): 12 s on 4 vCPUs (AMD EPYC).", "r²SCAN single point, 6 runs (6 atoms): from 14 s (96 k-points, spin-polarised) to 45 s (450 k-points, spin-polarised, light settings) on 4 vCPUs (Intel Xeon), summing to 2.9 min.", "r²SCAN single point, 11 runs (spin-polarised): from 17 s (12 atoms, 180 k-points, light settings) to 4.0 min (24 atoms, 320 k-points) on 16 vCPUs (Intel Xeon), summing to 12 min.", "r²SCAN relaxation, 4 runs (spin-polarised): from 21 s (6 atoms, 8×8×8 k-mesh, 5 steps) to 6.6 min (24 atoms, 320 k-points, 4 steps) on 16 vCPUs (Intel Xeon), summing to 11 min.", "r²SCAN single point with band energies (6 atoms, 1,280 k-points, bands at 654 k-points, spin-polarised): 45 s on 16 vCPUs (Intel Xeon).", "Together these used 6.6 vCPU-hours."]}}